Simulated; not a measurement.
{"formula": "TlLa5S8", "space_group": "I-4", "property": "spin–orbit splittings at the band edges", "method": {"name": "r²SCAN with spin–orbit coupling", "program": "dft", "known_error": "In our tests on 11 semiconductors with no atom heavier than tellurium, r²SCAN's split-off energies were typically 5% under the measured ones (in Carrier and Wei, arXiv:cond-mat/0403409), while its gaps are usually too narrow, and its spin splittings have had only one test against measurement (Sakano et al., arXiv:1205.3005)."}, "notes": ["The bands, and so the gap, were made self-consistent with spin–orbit coupling, with no atom moved.", "Coordinates of k are in the reciprocal axes of the conventional cell.", "The remaining notes are on the crystal's structure and ground state.", "The gap in r²SCAN is typically 20 to 30% too narrow, by our tests."], "structure": {"cell": {"a": 8.886, "c": 8.743}, "sites": [["Tl", "2a", 0, 0, 0], ["La", "2c", 0, 0.5, 0.25], ["La", "8g", 0.1346, 0.2525, 0.6299], ["S", "8g", 0.0741, 0.1842, 0.3136], ["S", "8g", 0.0777, 0.3373, 0.9476]], "relaxed_in": "r²SCAN", "starting_structure": "a calculated one from the Materials Project"}, "values": {"r²SCAN_gap_without_the_coupling_eV": 1.71, "r²SCAN_gap_with_the_coupling_eV": 1.7, "valence_top_at": "zone-boundary point k = (0.5, 0.5, 0)", "conduction_bottom_at": "Γ", "valence_spin_splitting_meV": 0, "valence_spin_splitting_coefficient_α_eV_Å": 0.08, "conduction_spin_splitting_meV": 0, "conduction_spin_splitting_coefficient_α_eV_Å": "under 0.05"}, "ground_state": {"method": "r²SCAN", "program": "dft", "energy_above_hull_meV_per_atom": 10, "magnetic_order": "none"}, "notes_on_the_results": {"notes": ["Without the coupling, neither edge is a threefold level that lies clear of the other bands, so no split-off energy is given.", "Spins at the valence edge: the band's two branches lie within 1 meV of each other. Near the zone-boundary point k = (0.5, 0.5, 0) they part by 2αk, with a linear coefficient α of 0.08 eV Å along [3 −1 0], under 0.05 along [1 3 0], and next to nothing at right angles to both. The spins mix Rashba's pattern with a radial one. Their component along any one axis makes up at most 79% of their squared length, with each direction of k weighted by its splitting squared. The points that are equivalent to it, or nearly, have other axes, and over them all the share is 47%. Rashba's pattern makes up 82% of the spins' squared length, with the same weights.", "Spins at the conduction edge: the band's two branches lie within 1 meV of each other. Near Γ they have no splitting that is linear in k, or one with a coefficient under 0.05 eV Å. The fit gives about 0.007, which is too small to be resolved here."]}, "run_times": {"this_property": ["r²SCAN+SOC single point with band energies (14 atoms, 3×3×3 k-mesh, with a search for the band edges over many further k-points): 79 s on 16 vCPUs (Intel Xeon)."]}}